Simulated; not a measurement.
{"formula": "SrZn2In", "space_group": "Pmma", "property": "optical response and colour of a metal", "method": {"name": "r²SCAN", "program": "dft", "known_error": "In our tests on 21 metals, its reflectance near 633 nm missed the measured one by 4 percentage points in the median, but by 19 to 28 in copper, TiN and AuAl₂, and in an earlier test by 38 in VN."}, "notes": ["The spectrum is that of independent particles, without local fields or spin–orbit coupling. The free electrons' damping isn't calculated, but taken as 0.1 eV. The transitions between bands are smeared by 0.1 eV, and their lifetimes, which would smooth peaks and dips, are left out.", "A reflectance is a flat surface's at normal incidence, and the colour is that of its mirror reflection in daylight. They and ε are means over polarisations. The film is free-standing and has that mean ε, and the sunlight is AM1.5G. The sphere is far smaller than the wavelength, and a value for a range is a mean over photon energy.", "The lowest plasmon is taken as the first energy at which ε₁ rises through zero with an ε₂ under 2, or under 5 if that zero is sharp. The strongest peak of energy loss can lie far higher. Over 8 eV ε₁ often grazes zero, so the plasmon can be many eV wide, and another zero could have counted. Its energy hasn't been tested against measurement."], "values": {"unscreened_plasma_energy_of_free_electrons_eV": 5.59, "least_unscreened_plasma_energy_over_polarisations_eV": 5.34, "polarisation_of_plasmon_and_onset": "none, as they are those of the mean ε", "lowest_plasmon_eV": 11.09, "interband_onset_eV": null, "reflectance_percent": {"450 nm": 63, "550 nm": 64, "633 nm": 63, "650 nm": 63}, "permittivity_at_633_nm": {"ε1": -9.1, "ε2": 21}, "interband_ε2": {"0.5 eV": 30, "0.75 eV": 18, "1 eV": 23, "1.25 eV": 27, "1.5 eV": 25, "2 eV": 20, "3 eV": 10, "5 eV": 4.3}, "plasmonic_quality_−ε1/ε2_at_633_nm": 0.44, "colour_CIELAB": {"L*": 84, "a*": -1, "b*": 1, "C*": 1}, "sunlight_absorbed_by_an_opaque_piece_percent": 33, "daylight_through_a_10_nm_film_percent": 22, "width_of_hyperbolic_range_eV": 0.0, "absorption_of_a_small_sphere_in_water_um2_per_um3": {"400 to 700 nm": 17, "700 to 1350 nm": 5.3}, "mean_interband_ε2_from_800_to_2500_nm": 23}, "structure": {"cell": {"a": 5.526, "b": 4.257, "c": 7.87}, "sites": [["Sr", "2e", 0.25, 0, 0.3159], ["Zn", "2b", 0, 0.5, 0], ["Zn", "2e", 0.25, 0, 0.9108], ["In", "2f", 0.25, 0.5, 0.6714]], "relaxed_in": "r²SCAN", "starting_structure": "a calculated one from the Alexandria database"}, "ground_state": {"method": "r²SCAN", "program": "dft", "energy_above_hull_meV_per_atom": 47, "magnetic_order": "none"}, "notes_on_the_results": {"notes": ["The free electrons' plasma energy is 5.59 eV (5.6 along a, 5.8 along b and 5.3 along c). With the transitions between bands, the lowest plasmon lies at 11.09 eV, where the mean ε₁ rises through zero and ε₂, with the free electrons' part, is 0.50.", "Up to 8 eV, the mean ε₂ of the transitions between bands has a local peak of 28 at 1.2 eV. It is already over 1 at 0.3 eV, the lowest energy that is looked at, so no onset is given. A clear window, in which it stays under 1 just above the plasmon, is looked for only where the plasmon lies under 5 eV.", "At 633 nm, by axis, ε is −5.4 + 18i along a, −15 + 24i along b and −7.2 + 21i along c. Depending on the polarisation, it reflects 58% along a, 70% along b and 62% along c, a contrast of 11 points by the unrounded values.", "The absorption of a small sphere of it in water has no strong, clear peak between 0.5 and 5 eV, but rises to 119 μm² per μm³ by 5 eV. The sphere's plasmon needs ε₁ near −3.5 and a small ε₂."]}, "run_times": {"this_property": ["r²SCAN single point with independent-particle optics (8 atoms, 300 k-points, 75-point k-mesh for the optics, 112 bands, k·p interpolation between the k-points): 60 s on 4 vCPUs (AMD EPYC)."]}}